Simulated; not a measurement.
{"step": "Ti(N(CH3)2)2(NH2)Cl* → Ti(N(CH3)2)2Cl* + NH2*", "face": "TiN(100)", "about": "Part of a network of reactions for the thermal atomic layer deposition of TiN on itself. The slab was cut from the crystal at rev-vdW-DF2's lattice (a = 4.230 Å), and is 6.4 Å thick, with its lowest 50% of atoms held and N and Ti outermost. In rev-vdW-DF2 it had the lowest surface energy of 6 endings with the film's own formula, of 6 low-index faces that aren't polar, each in its smallest cell. In rev-vdW-DF2's tests of this slab with Cl, CO and an adatom, a finer k-mesh than the energies' moved an energy of adsorption by up to 0.03 eV (1.4%), a wider cell (where the site was the same) by 0.010 eV (0.5%), and more held layers by 0.12 eV (6.2%), where the percentages are of those energies' mean size. Its low work function can bring the program's warning of density in the vacuum, but 7.5 Å more vacuum moved the energies of NH₃, NH₂ and Br by under 0.001 eV (0.1% of their binding). Vibrations are taken on a rigid slab, so by the reduced mass the stretch of a bond to one of its N, other than H's, can be a quarter or more too low.", "method": "Plane-wave PAW DFT in our DFT code. rev-vdW-DF2 made the structures and vibrations, from starts that learned potentials proposed, and r²SCAN+rVV10, optB88-vdW and RPBE are single points on those structures. optB88-vdW is close kin to rev-vdW-DF2, so their agreement shows little, and RPBE has no dispersion, so it binds large fragments too weakly. A star marks what is adsorbed. Each fragment is alone in its cell on a clean face, where a film that grows is crowded and rough. Energies are electronic, with no zero-point energy unless they say so. The slab is Ti48N48, with its lowest 48 atoms held, in a cell of 1.07 nm² by 25 Å, with a dipole correction. Its k-mesh is 2×2 shifted for structures and 3×3 for energies, which are extrapolated from a Gaussian smearing of 0.2 eV. Each energy had a search for lower electronic states. rev-vdW-DF2's also tested for a magnet, and the other methods have spin only where it found one. Wavenumbers are with the slab held still, so by the reduced mass the stretch of a bond to one of its atoms is too low, by up to about half where that atom is much the lighter. Reactants and products are each at their lowest found, and apart, from runs that aren't among those timed here. Atoms count as bonded within 1.22 times the sum of their covalent radii plus 0.1 Å, and hollows of different stacking aren't told apart.", "search": "The learned potential PET-MAD began 18 scans and 40 guesses with the bonds half made, and refined the lowest, which it also tried at 24 other places. Another learned potential climbed from 32 copies of the lowest tops. DFT tried 3 of the lowest paths, and a lower one may exist. Moves between sites and conformers are taken to be faster than the step. One calculator jumped between all these structures, which is the likely cause of any warning on its trajectory's energy.", "known_errors": ["Against 15 barriers of small molecules on Ru, Rh, Ir and NiAl, derived from measurements (three are those of functionals that match molecular beams, one of them RPBE), the mean absolute error was 0.41 eV (46% of the mean size) in rev-vdW-DF2, 0.50 (55%) in r²SCAN+rVV10, 0.35 (39%) in optB88-vdW and 0.16 (18%) in RPBE. On average rev-vdW-DF2 put the 7 from the gas 0.56 eV (77%) too low, the 5 splittings on the surface 0.29 eV (31%) too low and the 3 recombinations 0.28 eV (22%) too high. In rev-vdW-DF2, 29 differences between them of over 0.2 eV (0.87 on average) were 58% off, and 86% had the right sign. So rev-vdW-DF2 missed our pass mark (0.2 eV and 25%, with differences under 50% off and 85% right in sign). RPBE met it. Trends between faces are barely tested. No measured case had a halogen, a precursor or a large ligand, or was on Mo or a silicide.", "In all 26 whole reactions that were checked against tabulated enthalpies (of metal halides, carbonyls and RuO₄), all four methods put the way from the gaseous precursor to the film too far uphill, by a mean 1.6 to 1.9 eV a molecule (47% to 57% of the mean size). Their spread doesn't show this error, and how it's shared among the steps is unknown.", "A random 162 steps were searched again on PET-MAD alone, about three times as hard and from another seed. In rev-vdW-DF2 its top was over 0.1 eV lower (about 14% of a typical barrier) in 24, and that much higher in 11. Only 10 of the lower ones were converged saddles that lead to the products, and those were at most 0.5 eV lower.", "As a test of the program alone, VASP made r²SCAN+rVV10 single points on the same structures for 1099 steps of smaller fragments without spin. Its barriers differed from our DFT code's by a mean 0.004 eV (0.6% of their mean size), and by at most 0.03."], "outcome": "The top is a saddle that was converged on DFT's forces, with a negative curvature along its mode. DFT relaxations from its two sides gave the structures before and after it. Those could stop at 0.05 eV/Å, so either may be a shelf and no true minimum.", "top_above_the_reactants_eV": {"rev-vdW-DF2": 1.56, "r²SCAN+rVV10": 1.67, "optB88-vdW": 1.55, "RPBE": 1.46, "range": "0.21 eV, 13% of their mean size (0.12 eV without RPBE)"}, "reaction_energy_eV": {"rev-vdW-DF2": 1.41, "r²SCAN+rVV10": 1.51, "optB88-vdW": 1.41, "RPBE": 1.07, "range": "0.44 eV, 33% of their mean size (0.10 eV without RPBE)", "signs": "agree"}, "rates": {"about": "By transition-state theory, at kT/h over the highest in free energy of the top and the two sides, with no tunnelling, diffusion or count of equivalent paths. Where two fragments meet, a constant is per site, and is to be multiplied by both coverages. The adsorbate's atoms vibrate harmonically on a rigid slab, with imaginary modes and those under 50 cm⁻¹ raised to that, which understates the entropy of what is loosely bound.", "°C": [200, 300, 400], "forward": {"rev-vdW-DF2_zero_point_change_to_the_top_eV": -0.06, "rev-vdW-DF2_prefactor_over_the_top_at_300_°C_per_s": "4.3e+13", "log10_rate_constant_per_s": {"rev-vdW-DF2": [-2.4, 0.5, 2.5], "r²SCAN+rVV10": [-3.6, -0.5, 1.6], "optB88-vdW": [-2.3, 0.5, 2.5], "RPBE": [-1.3, 1.4, 3.3], "range": [2.3, 1.9, 1.7], "range_without_RPBE": [1.3, 1.0, 0.9]}}, "backward": {"rev-vdW-DF2_zero_point_change_to_the_top_eV": 0.04, "rev-vdW-DF2_prefactor_over_the_top_at_300_°C_per_s": "8.3e+11", "log10_rate_constant_per_s": {"rev-vdW-DF2": [10.0, 10.3, 10.5], "r²SCAN+rVV10": [9.8, 10.2, 10.4], "optB88-vdW": [10.0, 10.3, 10.5], "RPBE": [7.5, 8.2, 8.7], "range": [2.5, 2.1, 1.8], "range_without_RPBE": [0.2, 0.1, 0.1]}}}, "in_rev-vdW-DF2": {"apart": {"Ti(N(CH3)2)2(NH2)Cl*": "Ti to 1 N and 4 Ti; N to 1 Ti (×3); Cl to 1 Ti", "Ti(N(CH3)2)2Cl*": "Ti to 1 N and 4 Ti; N to 1 Ti (×2); Cl to 1 Ti", "NH2*": "N to 1 Ti"}, "along_the_path": {"before": {"eV_against_the_top_on_the_structures_mesh": -1.18, "parting_Ti1–N21_Å": 2.11, "bonded": "Ti to 1 N and 4 Ti; N to 1 Ti (×3); Cl to 1 Ti"}, "top": {"eV_against_the_top_on_the_structures_mesh": 0.0, "parting_Ti1–N21_Å": 3.36, "bonded": "Ti to 1 N and 4 Ti; N to 1 Ti (×3); Cl to 1 Ti"}, "after": {"eV_against_the_top_on_the_structures_mesh": -0.15, "parting_Ti1–N21_Å": 3.85, "bonded": "Ti to 1 N and 4 Ti; N to 1 Ti (×2); Cl to 1 Ti; N to 2 Ti"}}, "at_the_top": {"bonds_to_the_slab_Å": {"Ti1–N(s)": [1.95], "Ti1–Ti(s)": [2.76, 2.9, 3.12, 3.26], "N6–Ti(s)": [2.25], "N15–Ti(s)": [2.31], "Cl20–Ti(s)": [2.69], "N21–Ti(s)": [2.11]}, "own_bonds_Å": {"Ti1–N6": 2.07, "C2–N6": 1.47, "N6–C7": 1.47, "Ti1–N15": 2.06, "C11–N15": 1.46, "N15–C16": 1.47, "Ti1–Cl20": 2.39}, "bader_charge_e": -0.8, "bader_charges_e": {"Ti1": 1.68, "C2": 0.3, "N6": -1.15, "C7": 0.31, "C11": 0.34, "N15": -1.17, "C16": 0.27, "Cl20": -0.71, "N21": -1.22}, "work_function_eV": {"clean": 3.17, "with_it": 3.06}, "d_band_centre_of_the_bonded_atoms_when_clean_eV": 0.79, "largest_move_of_a_slab_atom_Å": 0.23, "wavenumbers_cm-1": "135i 73 81 88 97 126 139 151 173 183 193 204 230 238 246 252 263 270 297 333 356 371 385 399 403 502 518 529 547 655 892 908 1012 1027 1058 1061 1083 1090 1101 1110 1195 1198 1362 1377 1390 1409 1411 1416 1426 1427 1437 1447 1455 1465 1472 2787 2837 2844 2866 2887 2890 2893 2912 2926 2981 3070 3074 3350 3459", "structure_Å": "Ti1 0.00 0.00 2.01; C2 2.60 1.46 2.78; H3 2.12 2.34 2.34; H4 2.49 1.51 3.88; H5 3.69 1.51 2.56; N6 2.04 0.22 2.23; C7 2.88 -0.87 2.76; H8 2.89 -0.87 3.86; H9 2.55 -1.85 2.41; H10 3.94 -0.71 2.44; C11 -0.22 3.15 2.87; H12 0.05 3.04 3.94; H13 0.68 3.48 2.33; H14 -0.97 3.95 2.78; N15 -0.75 1.90 2.32; C16 -2.01 1.62 3.01; H17 -2.39 0.61 2.76; H18 -1.88 1.68 4.11; H19 -2.81 2.33 2.72; Cl20 0.02 -2.31 2.63; N21 -3.02 -1.48 1.90; H22 -3.82 -1.14 2.44; H23 -2.42 -2.04 2.51; Ti(s) -0.76 1.94 0.00; Ti(s) 1.85 0.25 -0.02; Ti(s) -2.49 -0.67 0.03; Ti(s) 0.13 -2.33 -0.05; N(s) -0.30 -0.18 0.10"}}, "run_times": ["a search for a fragment's poses with the learned potential PET-MAD (119 atoms): 880 s on 16 vCPUs (Intel Xeon).", "a search for a step's saddles with the learned potential PET-MAD (119 atoms): 3,067 s on 16 vCPUs (Intel Xeon).", "rev-vdW-DF2 search for a saddle and its ends in our DFT code, with the learned potential PET-MAD choosing the steps (119 atoms): 831 s on 16 vCPUs (AMD EPYC).", "rev-vdW-DF2 relaxation of a slab in our DFT code (96 atoms): 72 s on 16 vCPUs (Intel Xeon).", "rev-vdW-DF2 single point on a slab in our DFT code, with a search for lower electronic states, 3 runs (96 to 119 atoms): 53 to 1,225 s each on 16 vCPUs (AMD EPYC, Intel Xeon).", "r²SCAN+rVV10 single point on a slab in our DFT code, with a search for lower electronic states, 2 runs (96 to 119 atoms): 141 to 211 s each on 16 vCPUs (AMD EPYC).", "optB88-vdW single point on a slab in our DFT code, with a search for lower electronic states, 2 runs (96 to 119 atoms): 53 to 212 s each on 16 vCPUs (AMD EPYC, Intel Xeon).", "RPBE single point on a slab in our DFT code, with a search for lower electronic states, 2 runs (96 to 119 atoms): 125 to 169 s each on 16 vCPUs (Intel Xeon).", "searches for saddles and their ends with a learned potential, and not DFT (119 atoms): 22 s on one shared H100.", "rev-vdW-DF2 force constants of an adsorbate by finite differences in our DFT code, 4 runs (119 atoms): 573 to 2,370 s each on 16 vCPUs (AMD EPYC, Intel Xeon)."]}